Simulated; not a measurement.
{"formula": "AlF3", "space_group": "R-3c", "property": "a dopant's or impurity's charge states, levels and formation energy", "of": {"defect": "interstitial Cr"}, "series": ["Guests between the atoms in AlF3 (R-3c)", "Cr between the atoms in different crystals"], "results": {"r²SCAN": {"method": {"name": "r²SCAN supercell at one k-point, searched from several starting structures in PBEsol, corrected for its size, and set against HSE06's band edges, with the energies of the states that are stable or nearly so from a larger supercell of 152 atoms", "program": "VASP 6.6.1 for the supercells and the alignment of the band edges, and our DFT code for the host's permittivities, gap in HSE06 and competing phases, with our own scripts for the search, the relaxations and the size correction", "known_error": "As it's run here, against 10 measured levels of interstitials (all in Si or Ge), this method was 0.08 eV off on average, or 7% of the gap (18% at worst), where guessing mid-gap is 27% off. Any that it didn't find in the gap (2) count as at its edge. That passed our mark. The tests of the method as it's run here weren't blind: the calculation, and our rules for which values count, were refined after results on those cases had been seen, though nothing was fitted to them. Formation energies were checked only for 8 interstitial 3d metals in Si, and were 0.43 eV (16%) from measured ones on average, and mostly too low.", "formation_energies": "They are VASP's, all lowered by 0.12 eV, which is our DFT code's difference from it on single points at a charge of +2, each with its own elements. That is because VASP's PAW files here are lighter. At a charge of +3 the shifted energy still lies about 0.20 eV above our DFT code's."}, "values": {"host_band_gap_in_HSE06_eV": 10.52, "transition_levels": [{"charges": "+3/+2", "above_valence_band_eV": 3.44, "below_conduction_band_eV": 7.07}, {"charges": "+2/+1", "above_valence_band_eV": 5.66, "below_conduction_band_eV": 4.86}, {"charges": "+1/-1", "above_valence_band_eV": 9.38, "below_conduction_band_eV": 1.13}], "formation_energy_with_fermi_level_at_valence_band_top_eV": {"+4": -11.5, "+3": -11.94, "+2": -8.5, "+1": -2.84, "0": 7.22, "-1": 15.93, "-2": 26.55, "-3": 37.63}, "formation_energy_with_fermi_level_in_mid_gap_eV": 2.01, "growth_for_these_energies": {"favours_the_defect": "most", "chemical_potentials_from_elements_at_0_K_eV": {"Cr": 0.0}, "in_equilibrium_with": ["elemental Cr"]}, "unpaired_electrons": {"+3": 3, "+2": 4, "+1": 5, "-1": 5}, "capture_of_a_carrier": {"charge_before": 1, "captures": "hole", "zero_phonon_line_eV": 5.66, "relaxation_energy_eV": 1.73, "mean_phonon_energy_meV": 59, "huang_rhys_factor": 29.4, "classical_barrier_to_nonradiative_capture_eV": 2.24, "emission_peak_if_radiative_eV": 3.93, "emission_width_at_300_K_eV": 0.83}, "further_charges_may_be_stable": true}, "bader_charges": {"method": "Bader's partition of r²SCAN's density in our DFT code, on VASP's structures and spins, in units of e. They are usually much smaller than formal charges.", "doubt": "For this defect, or for many in silicon, our DFT code warned of the partition, or left some electrons in basins without a nucleus. So all these charges may be far off.", "by_the_cell's_charge": {"+3": {"guest": 2.06, "nearest_neighbours": [{"element": "F", "count": 6, "mean_charge": -0.79, "in_the_perfect_crystal": -0.89}]}, "+2": {"guest": 1.63, "nearest_neighbours": [{"element": "F", "count": 5, "mean_charge": -0.86, "in_the_perfect_crystal": -0.89}]}, "+1": {"guest": 0.97, "nearest_neighbours": [{"element": "F", "count": 9, "mean_charge": -0.9, "in_the_perfect_crystal": -0.89}]}, "−1": {"guest": 0.59, "nearest_neighbours": [{"element": "Al", "count": 1, "mean_charge": 1.51, "in_the_perfect_crystal": 2.66}, {"element": "F", "count": 3, "mean_charge": -0.88, "in_the_perfect_crystal": -0.89}]}}}, "second_code": {"method": "Our DFT code repeated the stable states in r²SCAN as single points on VASP's structures and spins, with its own PAW files and its own energies of the elements. It then searched each for a lower electronic state, with the spin free and the atoms held. The structures, the band edges, any change in a larger supercell and any hydrogen-like estimate are taken from the first calculation, so those aren't checked.", "levels_above_valence_band": {"(+3/+2)": {"VASP_eV": 3.44, "dft_eV": 3.65, "difference_as_percent_of_the_gap": 1.9}, "(+2/+1)": {"VASP_eV": 5.66, "dft_eV": 5.74, "difference_as_percent_of_the_gap": 0.8}, "(+1/−1)": {"VASP_eV": 9.38, "dft_eV": 9.31, "difference_as_percent_of_the_gap": -0.7}}, "formation_energy_from_the_elements_in_mid_gap": {"VASP_eV": 2.13, "dft_eV": 2.01, "difference_as_percent": -5.7}, "search_by_charge": {"+3": "It found no state more than 0.05 eV lower.", "+2": "It found no state more than 0.05 eV lower.", "+1": "It found no state more than 0.05 eV lower.", "−1": "It found no state more than 0.05 eV lower."}}}, "HSE06": {"method": {"name": "HSE06 supercell at one k-point, with the atoms relaxed from where r²SCAN left them after a search in PBEsol, and also from where the other hybrid did, and corrected for its size, with r²SCAN's changes of energy in a larger supercell of 152 atoms", "program": "Our DFT code, after the semilocal runs in VASP 6.6.1, with our own scripts for the search, the relaxations and the size correction", "known_error": "As it's run here, against 9 measured levels of interstitials (all in Si or Ge), this method was 0.13 eV off on average, or 12% of the gap (28% at worst), where guessing mid-gap is 26% off. Any that it didn't find in the gap (2) count as at its edge. That missed our pass mark, since it lacked over a fifth of the levels. It gave no value for 1 more. The tests of the method as it's run here weren't blind: the calculation, and our rules for which values count, were refined after results on those cases had been seen, though nothing was fitted to them."}, "values": {"host_band_gap_eV": 10.54, "stable_charges": [3, 2, 1, -1, -2], "transition_levels": [{"charges": "+3/+2", "above_valence_band_eV": 3.21, "below_conduction_band_eV": 7.33}, {"charges": "+2/+1", "above_valence_band_eV": 5.71, "below_conduction_band_eV": 4.84}, {"charges": "+1/-1", "above_valence_band_eV": 9.33, "below_conduction_band_eV": 1.21}, {"charges": "-1/-2", "above_valence_band_eV": 10.53, "below_conduction_band_eV": 0.02}], "capture_of_a_carrier": {"charge_before": 1, "captures": "hole", "zero_phonon_line_eV": 5.71, "relaxation_energy_eV": 1.62, "mean_phonon_energy_meV": 62, "huang_rhys_factor": 26.3, "classical_barrier_to_nonradiative_capture_eV": 2.58, "emission_peak_if_radiative_eV": 4.09, "emission_width_at_300_K_eV": 0.82}, "further_charges_may_be_stable": true}}, "DD-RSH-CAM": {"method": {"name": "DD-RSH-CAM supercell at one k-point, with the atoms relaxed from where r²SCAN left them after a search in PBEsol, and also from where the other hybrid did, and corrected for its size, with r²SCAN's changes of energy in a larger supercell of 152 atoms", "program": "Our DFT code, after the semilocal runs in VASP 6.6.1, with our own scripts for the search, the relaxations and the size correction", "known_error": "As it's run here, against 9 measured levels of interstitials (all in Si or Ge), this method was 0.23 eV off on average, or 20% of the gap (54% at worst), and mostly too high, where guessing mid-gap is 26% off. Any that it didn't find in the gap (2) count as at its edge. That missed our pass mark, since it lacked over a fifth of the levels. It gave no value for 1 more. The tests of the method as it's run here weren't blind: the calculation, and our rules for which values count, were refined after results on those cases had been seen, though nothing was fitted to them."}, "values": {"host_band_gap_eV": 15.53, "stable_charges": [3, 2, 1, -1, -2, -3], "further_charges_may_be_stable": true, "transition_levels": [{"charges": "+3/+2", "above_valence_band_eV": 5.16, "below_conduction_band_eV": 10.37}, {"charges": "+2/+1", "above_valence_band_eV": 9.14, "below_conduction_band_eV": 6.39}, {"charges": "+1/-1", "above_valence_band_eV": 12.97, "below_conduction_band_eV": 2.56}, {"charges": "-1/-2", "above_valence_band_eV": 14.31, "below_conduction_band_eV": 1.22}, {"charges": "-2/-3", "above_valence_band_eV": 14.94, "below_conduction_band_eV": 0.58}], "capture_of_a_carrier": {"charge_before": 1, "captures": "hole", "zero_phonon_line_eV": 9.14, "relaxation_energy_eV": 1.71, "mean_phonon_energy_meV": 66, "huang_rhys_factor": 26.1, "classical_barrier_to_nonradiative_capture_eV": 8.03, "emission_peak_if_radiative_eV": 7.42, "emission_width_at_300_K_eV": 0.86}}}}, "formation_energy_from_the_elements_in_mid_gap": {"about": "The guest comes from its element at 0 K, and any atom that it replaces returns to its own, so no compound limits their chemical potentials. The Fermi level is in the middle of HSE06's gap, and each method has its own lowest charge there. The elements have r²SCAN's structures and magnetic orders in each method, but for weak moments and moves worth under 0.05 eV, and any change that r²SCAN found in a larger supercell is added in each. Unless it's noted otherwise, the r²SCAN and rev-vdW-DF2 values are VASP's, shifted by our DFT code's difference from it on single points in r²SCAN. The HSE06 value comes from the same code and supercells as its levels, with no dispersion forces. The rev-vdW-DF2 value comes from single points in VASP on r²SCAN's structures and spins, at each charge within 0.5 eV of the lowest in r²SCAN. HSE06's and rev-vdW-DF2's formation energies haven't been checked against measurements. HSE06's value rests on elemental Cr, and a hybrid is poorly suited to a magnetic metal.", "r²SCAN": {"program": "VASP, shifted towards our DFT code", "charge": 2, "energy_eV": 2.01}, "HSE06": {"program": "our DFT code", "charge": 2, "energy_eV": 1.66, "by_charge_with_fermi_level_at_valence_band_top_eV": {"+3": -12.1, "+2": -8.89, "+1": -3.18, "−1": 15.49, "−2": 26.02}}, "rev-vdW-DF2": {"program": "VASP, shifted towards our DFT code", "charge": 2, "energy_eV": 2.9}, "agreement": {"on_the_sign": "they agree", "spread_eV": 1.24, "spread_as_percent_of_the_mean_size": 57}}, "explaining_quantities": {"about": "These are for the first supercell, and the charges that came out stable, except those whose energy is only an estimate. Each functional relaxes from the last one's structure, and stops once it's predicted to gain under 8 meV more (16 in r²SCAN, after its first step), so distances may be a few hundredths of an Å off its own minimum, or still the last one's. One k-point can split bonds that should be equal, by as much as 6% for a soft centre in a narrow gap, and so a splitting of that size doesn't show a real distortion. A guest's move off its site may be false too. Orbitals are Kohn–Sham ones at the supercell's one k-point, which misses the band edges, and count from that functional's own valence-band top with no correction for the cell's charge, so they aren't transition levels. The nearest atoms needn't all be bonded.", "host_band_edges_on_r²SCAN's_structure_with_the_mean_potentials_aligned": {"r²SCAN": {"valence_band_top_eV": 0.0, "conduction_band_bottom_eV": 9.08}, "HSE06": {"valence_band_top_eV": -1.18, "conduction_band_bottom_eV": 9.34}}, "host_static_permittivity_in_r²SCAN_principal_values": [4.7, 4.7, 5.0], "r²SCAN": {"moments_and_shares": "within VASP's atomic spheres", "by_charge": {"+3": {"nearest_atoms_Å": {"F": [1.85, 1.85, 1.85, 2.04, 2.04, 2.04]}, "largest_move_of_a_host_atom_Å": 2.0, "the_cell's_moment_μB": 3, "moment_on_the_guest_μB": 2.66, "highest_filled_orbital": {"eV": 1.5, "percent_on_the_guest": 80}, "lowest_empty_orbital": {"eV": 5.19, "percent_on_the_guest": 81}}, "+2": {"nearest_atoms_Å": {"F": [1.97, 1.98, 2.22, 2.27, 2.33, 2.46]}, "largest_move_of_a_host_atom_Å": 0.16, "the_cell's_moment_μB": 4, "moment_on_the_guest_μB": 3.48, "highest_filled_orbital": {"eV": 3.39, "percent_on_the_guest": 91}, "lowest_empty_orbital": {"eV": 4.78, "percent_on_the_guest": 90}}, "+1": {"no_atom_moved_in_this_functional": true, "nearest_atoms_Å": {"F": [2.16, 2.16, 2.17, 2.53, 2.54, 2.54, 2.54, 2.54, 2.54]}, "largest_move_of_a_host_atom_Å": 0.14, "the_cell's_moment_μB": 5, "moment_on_the_guest_μB": 4.1, "highest_filled_orbital": {"eV": 6.92, "percent_on_the_guest": 95}, "lowest_empty_orbital": {"eV": 9.14, "percent_on_the_guest": 15}}, "-1": {"nearest_atoms_Å": {"F": [2.02, 2.04, 2.15], "Al": [2.37]}, "largest_move_of_a_host_atom_Å": 2.8, "the_cell's_moment_μB": 5, "moment_on_the_guest_μB": 3.74, "highest_filled_orbital": {"eV": 6.75, "percent_on_the_guest": 90}, "lowest_empty_orbital": {"eV": 9.04, "percent_on_the_guest": 59}}}}, "HSE06": {"moments_and_shares": "Hirshfeld's and Voronoi's, in our DFT code", "by_charge": {"+3": {"nearest_atoms_Å": {"F": [1.83, 1.83, 1.83, 2.03, 2.03, 2.03]}, "largest_move_of_a_host_atom_Å": 2.01, "the_cell's_moment_μB": 3, "moment_on_the_guest_μB": 2.76, "highest_filled_orbital": {"eV": 1.2, "percent_on_the_guest": 70}, "lowest_empty_orbital": {"eV": 7.38, "percent_on_the_guest": 76}}, "+2": {"nearest_atoms_Å": {"F": [1.98, 1.98, 2.23, 2.28, 2.33, 2.45]}, "largest_move_of_a_host_atom_Å": 0.16, "the_cell's_moment_μB": 4, "moment_on_the_guest_μB": 3.68, "highest_filled_orbital": {"eV": 2.95, "percent_on_the_guest": 86}, "lowest_empty_orbital": {"eV": 7.12, "percent_on_the_guest": 84}}, "+1": {"nearest_atoms_Å": {"F": [2.17, 2.17, 2.17, 2.53, 2.53, 2.53, 2.53, 2.53, 2.53]}, "largest_move_of_a_host_atom_Å": 0.14, "the_cell's_moment_μB": 5, "moment_on_the_guest_μB": 4.47, "highest_filled_orbital": {"eV": 6.99, "percent_on_the_guest": 87}, "lowest_empty_orbital": {"eV": 10.7, "percent_on_the_guest": 10}}, "-1": {"nearest_atoms_Å": {"F": [2.02, 2.05, 2.15], "Al": [2.37]}, "largest_move_of_a_host_atom_Å": 2.78, "the_cell's_moment_μB": 5, "moment_on_the_guest_μB": 4.3, "highest_filled_orbital": {"eV": 7.02, "percent_on_the_guest": 76}, "lowest_empty_orbital": {"eV": 10.75, "percent_on_the_guest": 34}}, "-2": {"nearest_atoms_Å": {"F": [2.06, 2.07, 2.13], "Al": [2.45, 2.47]}, "largest_move_of_a_host_atom_Å": 2.78, "the_cell's_moment_μB": 4, "moment_on_the_guest_μB": 3.85, "highest_filled_orbital": {"eV": 6.49, "percent_on_the_guest": 23}, "lowest_empty_orbital": {"eV": 10.07, "percent_on_the_guest": 41}}}}, "DD-RSH-CAM": {"moments_and_shares": "Hirshfeld's and Voronoi's, in our DFT code", "by_charge": {"+3": {"nearest_atoms_Å": {"F": [1.82, 1.83, 1.83, 2.02, 2.02, 2.02]}, "largest_move_of_a_host_atom_Å": 2.06, "the_cell's_moment_μB": 3, "moment_on_the_guest_μB": 2.81, "highest_filled_orbital": {"eV": 0.1, "percent_on_the_guest": 1}, "lowest_empty_orbital": {"eV": 13.32, "percent_on_the_guest": 78}}, "+2": {"nearest_atoms_Å": {"F": [2.03, 2.04, 2.28, 2.3, 2.34, 2.37, 2.47, 2.48, 2.53]}, "largest_move_of_a_host_atom_Å": 0.13, "the_cell's_moment_μB": 4, "moment_on_the_guest_μB": 3.73, "highest_filled_orbital": {"eV": 2.21, "percent_on_the_guest": 84}, "lowest_empty_orbital": {"eV": 13.52, "percent_on_the_guest": 84}}, "+1": {"nearest_atoms_Å": {"F": [2.24, 2.24, 2.24, 2.5, 2.5, 2.5, 2.51, 2.51, 2.51, 2.68, 2.68, 2.68]}, "largest_move_of_a_host_atom_Å": 0.08, "the_cell's_moment_μB": 5, "moment_on_the_guest_μB": 4.55, "highest_filled_orbital": {"eV": 7.21, "percent_on_the_guest": 89}, "lowest_empty_orbital": {"eV": 15.74, "percent_on_the_guest": 10}}, "-1": {"nearest_atoms_Å": {"F": [2.0, 2.07, 2.19], "Al": [2.41]}, "largest_move_of_a_host_atom_Å": 2.69, "the_cell's_moment_μB": 5, "moment_on_the_guest_μB": 4.42, "highest_filled_orbital": {"eV": 8.29, "percent_on_the_guest": 62}, "lowest_empty_orbital": {"eV": 16.11, "percent_on_the_guest": 14}}, "-2": {"nearest_atoms_Å": {"F": [2.05, 2.06, 2.12], "Al": [2.49, 2.51]}, "largest_move_of_a_host_atom_Å": 2.76, "the_cell's_moment_μB": 4, "moment_on_the_guest_μB": 3.95, "highest_filled_orbital": {"eV": 8.6, "percent_on_the_guest": 19}, "lowest_empty_orbital": {"eV": 15.33, "percent_on_the_guest": 43}}, "-3": {"nearest_atoms_Å": {"F": [1.98, 2.05], "Al": [2.41, 2.43]}, "largest_move_of_a_host_atom_Å": 2.52, "the_cell's_moment_μB": 3, "moment_on_the_guest_μB": 3.19, "highest_filled_orbital": {"eV": 10.29, "percent_on_the_guest": 44}, "lowest_empty_orbital": {"eV": 15.85, "percent_on_the_guest": 18}}}}}, "structure": {"host": {"relaxed_in": "r²SCAN", "relaxed_by": "our DFT code", "cell": {"a": 4.884, "c": 12.484}, "sites": [["Al", "6b", 0, 0, 0], ["F", "18e", 0.4135, 0, 0.25]], "starting_structure": "a measured one from the Crystallography Open Database"}, "defect_in_r²SCAN": {"supercell_vectors_Å": [[-4.884, -8.459, 0.0], [-9.768, 0.0, 0.0], [-4.884, -2.82, -8.323]], "the_16_nearest_atoms_from_the_guest_by_charge_Å": {"+3": [["F", -1.57, 0.24, 0.96], ["F", 0.99, 1.23, 0.96], ["F", 0.57, -1.48, 0.96], ["F", -0.91, -1.56, -0.94], ["F", 1.81, -0.01, -0.94], ["F", -0.9, 1.57, -0.95], ["Al", 2.55, 1.52, 0.04], ["Al", -2.6, 1.44, 0.04], ["Al", 0.05, -2.97, 0.04], ["F", 1.5, 2.52, -1.12], ["F", 1.44, -2.56, -1.12], ["F", -2.94, 0.04, -1.12], ["F", 1.06, -1.07, -3.09], ["F", 0.4, 1.45, -3.1], ["F", -1.45, -0.39, -3.1], ["Al", -2.46, -1.43, -2.05]], "+2": [["F", 0.71, -1.84, -0.05], ["F", 0.71, 1.84, 0.03], ["F", -2.22, 0.0, -0.02], ["F", 1.12, 0.34, 1.95], ["F", 1.13, -0.36, -2.01], ["F", 2.46, 0.0, -0.02], ["F", -0.63, 1.38, -2.01], ["F", -0.65, -1.4, 2.0], ["F", -1.24, 1.03, 1.99], ["F", -1.24, -1.05, -2.02], ["Al", 2.3, 1.48, 1.09], ["Al", 2.29, -1.49, -1.13], ["F", -1.69, 2.48, -0.03], ["F", -1.7, -2.49, 0.01], ["Al", -0.3, 2.95, -1.1], ["Al", -0.3, -2.97, 1.07]], "+1": [["F", -2.16, 0.0, 0.0], ["F", 1.08, 1.87, 0.0], ["F", 1.08, -1.88, 0.0], ["F", 1.43, 0.36, 2.06], ["F", -0.4, 1.42, -2.06], ["F", 1.43, -0.37, -2.06], ["F", -0.4, -1.42, 2.06], ["F", -1.03, -1.06, -2.06], ["F", -1.03, 1.05, 2.06], ["F", -1.42, 2.46, 0.0], ["F", 2.84, 0.0, 0.0], ["F", -1.42, -2.47, 0.0], ["Al", 0.0, 2.9, -1.07], ["Al", -2.51, 1.45, 1.07], ["Al", -2.51, -1.46, -1.07], ["Al", 2.52, 1.45, 1.07]], "-1": [["F", 1.69, 0.39, 1.04], ["F", -1.06, 1.35, 1.11], ["F", -1.43, -1.24, 1.02], ["Al", 0.63, 1.39, -1.82], ["Al", 0.64, -1.26, -2.17], ["F", -0.39, -2.42, -1.14], ["Al", -1.92, 0.25, 2.1], ["F", 2.14, -1.66, -1.15], ["F", -0.41, -0.12, 3.03], ["F", -0.37, 2.77, -1.31], ["F", 2.21, 1.95, -1.3], ["Al", -1.84, -2.67, -0.06], ["F", -2.8, -1.58, -1.13], ["F", 1.19, 3.09, 0.94], ["F", 1.66, -2.98, 0.94], ["F", -3.36, 0.47, 1.02]]}}}, "notes": {"on all the methods": ["Charges from +5 to −4 were calculated, in a supercell of 64 atoms whose images lie 9.8 Å apart. There, at one mean-value k-point, away from Γ, VASP relaxed 173 defect structures with PBEsol, and then, with r²SCAN, the best at each charge that the defect held. A relaxation stops, often at its first step in the second functional, once it is predicted to gain under 4 meV more in the first or 8 meV in the second (16 after its first step), and that gain is counted. One that runs out of steps may have up to 50 meV left. The size correction (after Kumagai and Oba) uses a static permittivity of 4.7 to 5.0 by axis. Of the structures in PBEsol, 72 began from random places, at charges of +4, +3, +2, +1, −1 and −2, and three of these came to no usable end. Where PBEsol left other forms near the best there, the lowest few were relaxed in r²SCAN too. Last, 21 in PBEsol began from the best structure of a nearby charge, which led to a lower state at a charge of −1. That stage, with its finds carried to nearby charges, lowered the first supercell's own state by 0.06 eV at +2 and 0.06 eV at −1. Since the first supercell's size can decide between close structures, two more of them, at charges of +3 and +1, were relaxed in r²SCAN in a larger one too. No clearly lower state came of that.", "Only its likeliest places and some random ones were calculated, so a lower one may have been missed.", "A guest that takes a host atom's site, and leaves that atom between the others, can count as this defect too, but the search often misses such forms. The values aren't compared with those of the two as separate defects, which may cost less.", "Only the nearest neighbours are listed, so longer bonds may be left out.", "Every value leaves out spin–orbit coupling, which in r²SCAN hardly changes the host's gap.", "The host was relaxed with its symmetry kept. On a coarser k-mesh that both codes took, VASP's gap with the supercell's PAW files differs from our DFT code's in HSE06 by −0.041 eV (−0.4%), and in DD-RSH-CAM by −0.172 eV (−1.1%). The conduction-band bottom is set by our DFT code's gap, so depths below it from VASP's cells would change by as much against VASP's own.", "DD-RSH-CAM's share of exact exchange comes from the electronic permittivity in r²SCAN, and wasn't made self-consistent. Fitted to the screening in the random-phase approximation on r²SCAN's bands, its inverse range is 1.55 Å⁻¹.", "The search can still miss a lower structure. In 91 settled defects of a random sample, twelve further random starting structures at each charge that they held lowered the least energy at some Fermi level by over 0.1 eV in 11, in r²SCAN's first supercell. The median of those falls was 0.4 eV (17% of the gap), and the largest 1.9 eV. Counting unstable charges too, 27 of 424 states fell by over 0.1 eV. This record's values include no such further random structures.", "At a charge of +2 and −1, the search's last stage replaced its earlier state, for a gain of under 0.5 eV. That earlier state could still be the lower in a larger supercell or a hybrid.", "To scale any error here, 0.1 eV is 0.95% of this crystal's gap in HSE06. The tests and other runs of ours that the methods' notes cite mostly used earlier builds of the programs."], "on r²SCAN": ["In r²SCAN the two codes differ on the level (+3/+2) by 0.20 eV, or 2% of the gap.", "Aligned by the mean electrostatic potential, HSE06's valence-band top lies 1.18 eV below r²SCAN's, and its conduction-band bottom 0.26 eV above r²SCAN's, whose gap is 9.08 eV with the supercell's settings. Unless it is said below, a deep level stays put while those edges move, so its depth changes by that edge's shift.", "With r²SCAN, VASP also relaxed the states that are stable or nearly so in a larger supercell, of 152 atoms whose images lie 12.5 Å apart, and corrected them likewise. That changed their energies by +0.33 eV at +3, −0.03 eV at +2, −0.03 eV at +1, −0.14 eV at 0, −0.36 eV at −1 and −0.24 eV at −2. The results include those changes, while the structures and the relaxation that follows a capture are the first cell's. Any other charge takes the change of the nearest one that was repeated. Counting from the valence-band top, the first cell alone gave (+3/+2) at 3.80 eV; (+2/+1) at 5.66 eV; (+1/−1) at 9.55 eV; (−1/−2) at 10.50 eV. A still larger cell might move (+3/+2) and (+1/−1) by up to as much again, either way.", "The level (+1/−1) takes more than one electron at once (negative U), and there the charge 0 lies 0.67 eV higher.", "At a charge of +3, with three unpaired electrons and 98% of the atoms' spin on one Cr, it has 6 F at 1.85 to 2.04 Å, and one Al atom has moved 2.0 Å away from it. At a charge of +2, with four unpaired electrons and 97% of the atoms' spin on one Cr, it has 5 F at 1.97 to 2.33 Å. At a charge of +1, with five unpaired electrons and 97% of the atoms' spin on one Cr, it has 9 F at 2.16 to 2.54 Å. At a charge of −1, with five unpaired electrons and 95% of the atoms' spin on one Cr, it has 3 F at 2.02 to 2.15 Å and 1 Al at 2.37 Å, and one F atom has moved 2.8 Å away from it.", "At a charge of +1 the defect can capture a hole from the valence-band top, which frees 5.66 eV. Of that relaxation, 0.69 eV is the correction for the cell's size, mostly for the ions' polarisation beyond it. The motion and its forces are only those within the cell. By the forces that set off that motion, the phonons' mean energy is 59 meV, and so the Huang–Rhys factor is 29. That makes the band 0.75 eV wide at half its height in the cold, and 0.83 eV at 300 K. The two states' parabolas cross 2.2 eV up, which is the classical barrier to capture without light. Any error in HSE06's gap passes into these energies. Stiff modes rule the phonons' mean energy, so the Huang–Rhys factor is a lower bound. This isn't the light of a transition within Cr's own d or f shells, which wasn't calculated. The hole is taken from its band's edge, though by this method it first traps itself in this crystal, by 1.62 eV, which would lower the zero-phonon line by as much. In our tests of an earlier version of this method in GaN, emission peaks were 0.15 to 0.9 eV too low, or 4 to 26% of its gap.", "At a charge of +4 and +2 at least one starting structure didn't settle, or moved atoms too far out for this cell, and is left out. Where Cr has a partly filled d or f shell, its levels are less sure, since r²SCAN misplaces such a shell.", "With the Fermi level at the valence-band top, the formation energy is 50.49 eV at a charge of −4. By these runs that charge is never stable, and in a larger cell the defect may not keep it.", "No formation energy is given at a charge of +5, where the spin that lay lowest in PBEsol had some of its charge in a band, so that the one that was kept may be an excited state.", "With the Fermi level less than 4.25 eV above the valence-band top its energy is below zero, so it would form until it had pushed the Fermi level back.", "The size correction reaches 6.6 eV in the first supercell, so the energy at a charge of +4, +3, +2 and −3 is less sure. HSE06 often makes so wide a gap too narrow, by a few tenths of an eV or, in the widest, by over 2 eV, so levels may lie further from one edge or both than is given, and one just inside the true gap may be missed. The edges' error also passes into the formation energies of charged states, and of those with a shallow or localised carrier.", "The search was cut short on the side of more positive charges, so one that isn't counted may be stable near the valence band.", "The chemical potentials rest on energies at 0 K in r²SCAN, by our DFT code, of the elements, the host and any competing phases, each relaxed within its symmetry and searched for lower magnetic states in small cells. Those phases were picked from lists of known and predicted crystals by earlier calculations and learned potentials' estimates, so one may have been missed. Unmeasured cells that seem to be only the host with a little of the guest weren't counted.", "At a charge of +3 and −1 it has pushed one Al so far that it may have taken that atom's site, and left that atom as the interstitial. The two may then cost less apart."], "on HSE06": ["Our DFT code then relaxed the perfect cell and 15 of the defect's structures in HSE06, on the same lattice. The perfect cell's atoms moved by up to 0.01 Å, which gained 0.02 eV, and the defect's structures were given the same moves beforehand. The valence-band top and the gap of 10.54 eV are HSE06's by our DFT code for the crystal's own cell, whose atoms were relaxed likewise, but on a k-mesh and with its symmetry kept. That widened the gap by 0.03 eV.", "At each structure's end our DFT code searched for a lower electronic state, with the net spin free. The atoms were held in that search, so it can miss a state that is lower only once they have moved. For the states that count it found none more than 0.03 eV lower.", "At a charge of +5 the defect was also relaxed from the structure and spin that it has in DD-RSH-CAM, which gave the state that counts, whose gain on relaxing is from there. At a charge of −3 the defect was also relaxed from the structure and spin that it has in DD-RSH-CAM, which gave no clearly lower state that it holds tightly. At a charge of −2 the defect was also relaxed from the structure and spin that it has in DD-RSH-CAM, which gave the state that counts, whose gain on relaxing is from there. At a charge of −1 the defect was also relaxed from the structure and spin that it has in DD-RSH-CAM, which gave no clearly lower state that it holds tightly.", "With r²SCAN, VASP also relaxed the states that are stable or nearly so in a larger supercell, of 152 atoms whose images lie 12.5 Å apart, and corrected them likewise. That changed their energies by +0.33 eV at +3, −0.03 eV at +2, −0.03 eV at +1, −0.14 eV at 0, −0.36 eV at −1 and −0.24 eV at −2. HSE06 wasn't run in that cell, and its energies at those charges are given the same changes. A still larger cell might move a level by up to as much again, either way. Any other charge takes the change of the nearest one that was repeated.", "As the Fermi level rises through the gap, the defect's charge goes from +3 to +2, then +1, then −1, then −2. (+3/+2) lies 3.21 eV above the valence-band top and 7.33 eV below the conduction-band bottom. (+2/+1) lies 5.71 eV above the valence-band top and 4.84 eV below the conduction-band bottom. (+1/−1) lies 9.33 eV above the valence-band top and 1.21 eV below the conduction-band bottom. It takes more than one electron at once (negative U), and there the charge 0 lies 0.76 eV higher. (−1/−2) lies 10.53 eV above the valence-band top and 0.02 eV below the conduction-band bottom.", "Counting from the valence-band top, the study from r²SCAN's energies, in HSE06's gap of 10.52 eV on r²SCAN's structure, has (+3/+2) at 3.44 eV; (+2/+1) at 5.66 eV; (+1/−1) at 9.39 eV.", "At a charge of +3, with three unpaired electrons and 92% of the atoms' spin on one Cr, it has 6 F at 1.83 to 2.03 Å, and one Al atom has moved 2.0 Å away from it. At a charge of +2, with four unpaired electrons and 92% of the atoms' spin on one Cr, it has 5 F at 1.98 to 2.33 Å. At a charge of +1, with five unpaired electrons and 90% of the atoms' spin on one Cr, it has 9 F at 2.17 to 2.53 Å. At a charge of −1, with five unpaired electrons and 86% of the atoms' spin on one Cr, it has 3 F at 2.02 to 2.15 Å and 1 Al at 2.37 Å, and one F atom has moved 2.8 Å away from it. At a charge of −2, with four unpaired electrons and 90% of the atoms' spin on one Cr, it has 3 F at 2.06 to 2.13 Å and 2 Al at 2.45 to 2.47 Å, and one F atom has moved 2.8 Å away from it.", "The defect's own relaxation in HSE06 gained 0.98 eV at +5, 0.03 eV at +4, 0.02 eV at +3, 0.01 eV at +2, 0.01 eV at +1, 0.02 eV at 0, 0.01 eV at −1, 0.67 eV at −2, 0.06 eV at −3 and 0.05 eV at −4.", "At a charge of +1 the defect can capture a hole from the valence-band top, which frees 5.71 eV. The atoms then move, by 2.7 amu^½ Å in mass-weighted distance, and give 1.62 eV to phonons, so the emission peaks at 4.09 eV. Of that relaxation, 0.71 eV is the correction for the cell's size, mostly for the ions' polarisation beyond it. The motion and its forces are only those within the cell. By the forces that set off that motion, the phonons' mean energy is 62 meV, and so the Huang–Rhys factor is 26. That makes the band 0.74 eV wide at half its height in the cold, and 0.82 eV at 300 K. The two states' parabolas cross 2.6 eV up, which is the classical barrier to capture without light. Any error in HSE06's gap passes into these energies. Stiff modes rule the phonons' mean energy, so the Huang–Rhys factor is a lower bound. This isn't the light of a transition within Cr's own d or f shells, which wasn't calculated. This hybrid's light, as it's calculated here, wasn't checked against measurement.", "At a charge of +4 and +2 at least one starting structure didn't settle, or moved atoms too far out for this cell, and is left out. Where Cr has a partly filled d or f shell, its levels are less sure, since its starting structures and spins come from semilocal functionals, and a hybrid too can misplace such a shell. That near the conduction-band bottom, and at so high a charge, (−1/−2) may not lie in the gap at all, given the error of the correction for the cell's size.", "These further numbers aren't settled. Another state at a charge of +5 isn't counted, since a carrier is held only weakly or loosely, and a distortion that wasn't calculated might trap it. If it is counted, then by HSE06's own states, at +5, +4, +3, +2, +1, 0, −1, −2, −3 and −4, the uncounted state at a charge of +5 misses being stable by 2.67 eV. The energy of so spread a hole depends on the cell. At its one k-point, the perfect crystal's highest filled level lies 0.09 eV below the valence-band top, and the hole gains up to 0.19 eV by exchange with itself.", "HSE06 often makes so wide a gap too narrow, by a few tenths of an eV or, in the widest, by over 2 eV, so levels may lie further from one edge or both than is given, and one just inside the true gap may be missed.", "The search was cut short on the side of more positive charges, so one that isn't counted may be stable near the valence band.", "At a charge of +3, −1 and −2 it has pushed one Al so far that it may have taken that atom's site, and left that atom as the interstitial. The two may then cost less apart."], "on DD-RSH-CAM": ["Our DFT code then relaxed the perfect cell and 13 of the defect's structures in DD-RSH-CAM, on the same lattice. The perfect cell's atoms moved by up to 0.14 Å, which gained 0.98 eV, and the defect's structures were given the same moves beforehand. The valence-band top and the gap of 15.53 eV are DD-RSH-CAM's by our DFT code for the crystal's own cell, whose atoms were relaxed likewise, but on a k-mesh and with its symmetry kept. That widened the gap by 0.12 eV. DD-RSH-CAM's share of exact exchange falls from 100% at short range to 51% at long range, which is the inverse of the crystal's electronic permittivity, and is half way between at 0.3 Å.", "At a charge of +5 the last holes include some on the host's atoms, up to 5.4 Å from the guest. Their level of 1.69 eV is hardly deeper, if at all, than that of a hole in the perfect crystal, which we estimate at 2.98 eV. So that charge isn't counted. Whether a charge more positive than +3 is stable isn't known.", "At each structure's end our DFT code searched for a lower electronic state, with the net spin free. The atoms were held in that search, so it can miss a state that is lower only once they have moved. For the states that count it found none more than 0.03 eV lower.", "At a charge of −2 the defect was also relaxed from the structure and spin that it has in HSE06, which gave no clearly lower state that it holds tightly. At a charge of −1 the defect was also relaxed from the structure and spin that it has in HSE06, which gave no clearly lower state that it holds tightly.", "With r²SCAN, VASP also relaxed the states that are stable or nearly so in a larger supercell, of 152 atoms whose images lie 12.5 Å apart, and corrected them likewise. That changed their energies by +0.33 eV at +3, −0.03 eV at +2, −0.03 eV at +1, −0.14 eV at 0, −0.36 eV at −1 and −0.24 eV at −2. DD-RSH-CAM wasn't run in that cell, and its energies at those charges are given the same changes. A still larger cell might move a level by up to as much again, either way. Any other charge takes the change of the nearest one that was repeated.", "As the Fermi level rises through the gap, the defect's charge seems to go from +5 to +3, then +2, then +1, then −1, then −2, then −3. (+5/+3) isn't settled, and came out 1.69 eV above the valence-band top and 13.84 eV below the conduction-band bottom. It takes more than one electron at once (negative U), and there the charge +4 lies 0.87 eV higher. (+3/+2) lies 5.16 eV above the valence-band top and 10.37 eV below the conduction-band bottom. (+2/+1) lies 9.14 eV above the valence-band top and 6.39 eV below the conduction-band bottom. (+1/−1) lies 12.97 eV above the valence-band top and 2.56 eV below the conduction-band bottom. It takes more than one electron at once (negative U), and there the charge 0 lies 1.32 eV higher. (−1/−2) lies 14.31 eV above the valence-band top and 1.22 eV below the conduction-band bottom. (−2/−3) lies 14.94 eV above the valence-band top and 0.58 eV below the conduction-band bottom.", "Counting from the valence-band top, the study from r²SCAN's energies, in HSE06's gap of 10.5 eV, has (+3/+2) at 3.44 eV; (+2/+1) at 5.66 eV; (+1/−1) at 9.39 eV. That puts (+3/+2) 7.07 eV, (+2/+1) 4.86 eV and (+1/−1) 1.13 eV below HSE06's conduction-band bottom.", "At a charge of +3, with three unpaired electrons and 94% of the atoms' spin on one Cr, it has 6 F at 1.82 to 2.02 Å, and one Al atom has moved 2.1 Å away from it. At a charge of +2, with four unpaired electrons and 93% of the atoms' spin on one Cr, it has 8 F at 2.03 to 2.48 Å. At a charge of +1, with five unpaired electrons and 91% of the atoms' spin on one Cr, it has 12 F at 2.24 to 2.68 Å. At a charge of −1, with five unpaired electrons and 88% of the atoms' spin on one Cr, it has 3 F at 2.00 to 2.19 Å and 1 Al at 2.41 Å, and one F atom has moved 2.7 Å away from it.", "The defect's own relaxation in DD-RSH-CAM gained 2.82 eV at +5, 0.76 eV at +4, 0.50 eV at +3, 0.15 eV at +2, 0.08 eV at +1, 0.27 eV at 0, 0.33 eV at −1, 0.76 eV at −2, 0.81 eV at −3 and 1.21 eV at −4.", "At a charge of +1 the defect can capture a hole from the valence-band top, which frees 9.14 eV. The atoms then move, by 2.4 amu^½ Å in mass-weighted distance, and give 1.71 eV to phonons, so the emission peaks at 7.42 eV. Of that relaxation, 0.71 eV is the correction for the cell's size, mostly for the ions' polarisation beyond it. The motion and its forces are only those within the cell. By the forces that set off that motion, the phonons' mean energy is 66 meV, and so the Huang–Rhys factor is 26. That makes the band 0.79 eV wide at half its height in the cold, and 0.86 eV at 300 K. The two states' parabolas cross 8.0 eV up, which is the classical barrier to capture without light. Any error in DD-RSH-CAM's gap passes into these energies. Stiff modes rule the phonons' mean energy, so the Huang–Rhys factor is a lower bound. This isn't the light of a transition within Cr's own d or f shells, which wasn't calculated. This hybrid's light, as it's calculated here, wasn't checked against measurement.", "At a charge of +4 and +2 at least one starting structure didn't settle, or moved atoms too far out for this cell, and is left out. Where Cr has a partly filled d or f shell, its levels are less sure, since its starting structures and spins come from semilocal functionals, and a hybrid too can misplace such a shell. At a charge of +5 the correction for the cell's size is 7.5 eV. It takes the charge as a point, and hasn't been tested here at so high a charge, so what rests on that state is less sure than usual. The search stops at a charge of +5, though the defect may have more electrons to lose. So a level may be missing where the Fermi level is low. Runs beyond it were made, but some didn't settle or moved atoms too far out for this cell.", "In our tests on seven alkali halides, DD-RSH-CAM's gap was within 0.45 eV of the measured one in five, and 0.8 and 1.3 eV too wide in the two fluorides. So this gap may be too wide, and levels may lie nearer one edge or both than is given.", "The search can miss holes that are trapped on separate anions, and the hybrid was given a further start for them only where its notes say so, on one choice of atoms. So a state with several holes may lie lower than any here, by some tenths of an eV or more, which would move or add levels on the valence band's side.", "At a charge of +5, +3 and −1 it has pushed one Al so far that it may have taken that atom's site, and left that atom as the interstitial. The two may then cost less apart."]}, "run_times": ["HSE06 single point, with a search for lower states, in our DFT code, 2 runs (64 to 65 atoms): 109 to 2,903 s each on 8 vCPUs (AMD EPYC, Intel Xeon).", "HSE06 relaxation, with a search for lower states, in our DFT code, 19 runs (64 to 65 atoms): 71 to 2,756 s each on 8 vCPUs (AMD EPYC, Intel Xeon).", "HSE06 band edges of the host in our DFT code (8 atoms): 6 s on 16 vCPUs (AMD EPYC).", "HSE06 relaxation of the host's own cell in our DFT code (8 atoms): 19 s on 8 vCPUs (AMD EPYC).", "HSE06 band edges of the host in our DFT code (8 atoms): 10 s on 8 vCPUs (AMD EPYC).", "DD-RSH-CAM single point, with a search for lower states, in our DFT code, 2 runs (64 to 65 atoms): 190 to 14,851 s each on 8 vCPUs (AMD EPYC, Intel Xeon).", "DD-RSH-CAM relaxation, with a search for lower states, in our DFT code, 16 runs (64 to 65 atoms): 182 to 3,489 s each on 8 vCPUs (AMD EPYC, Intel Xeon).", "DD-RSH-CAM band edges of the host in our DFT code (8 atoms): 11 s on 16 vCPUs (AMD EPYC).", "DD-RSH-CAM relaxation of the host's own cell in our DFT code (8 atoms): 32 s on 8 vCPUs (AMD EPYC).", "DD-RSH-CAM band edges of the host in our DFT code (8 atoms): 18 s on 8 vCPUs (AMD EPYC).", "HSE06 single point of a reference in our DFT code (2 atoms): 29 s on 8 vCPUs (AMD EPYC).", "r²SCAN single point, with a search for lower states, in our DFT code, 5 runs (64 to 65 atoms): 21 to 86 s each on 8 vCPUs (AMD EPYC, Intel Xeon).", "r²SCAN single point of a reference in our DFT code (2 atoms): 15 s on 8 vCPUs (Intel Xeon)."]}